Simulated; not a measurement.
{"formula": "NdRh3Si2", "space_group": "Imma", "property": "Bader charges", "method": {"name": "r²SCAN, with Bader's analysis of the density", "program": "our DFT code", "known_error": "In our tests on ten compounds of lanthanides with 4f in the core, our DFT code's charge on the lanthanide was 0.03 to 0.08 e higher than VASP's, and no other element's differed by more."}, "notes": ["Sites are numbered by element in the order of the structure's list, and are given only where an element's atoms differ by 0.05 e or more.", "A Bader charge is not an oxidation state: in a salt it's usually smaller, and in an alloy it also counts how the atoms share the space.", "Our own script averages the atoms' charges, and gives any maximum of the density on a bond between two like atoms of a non-metal or metalloid to those atoms.", "Electrons between the atoms, as in an electride, count as an atom's unless the density has a maximum there.", "The remaining notes are on the crystal's structure and ground state.", "Nd is calculated as trivalent, with its 4f electrons held in the core, so their moment and levels are left out. Its PAW file is pslibrary's, regenerated with an added f projector that was set by agreement with VASP."], "caution": "The crystal's structure or ground state is in some doubt; see the notes after the results.", "values": {"mean_charges_e": {"Nd": 1.64, "Rh": -0.91, "Si": 0.54}, "charges_of_unlike_sites_e": {"Rh1": -0.84, "Rh2": -0.94}, "mean_basin_volumes_Å3": {"Nd": 18.6, "Rh": 18.3, "Si": 11.7}}, "structure": {"cell": {"a": 7.145, "b": 9.707, "c": 5.584}, "sites": [["Nd", "4e", 0, 0.25, 0.712], ["Rh", "4c", 0.25, 0.25, 0.25], ["Rh", "8f", 0.2834, 0, 0], ["Si", "8h", 0, 0.0778, 0.1979]], "relaxed_in": "r²SCAN", "starting_structure": "a calculated one from the Materials Project"}, "ground_state": {"method": "r²SCAN", "program": "our DFT code", "energy_above_hull_meV_per_atom": 0, "magnetic_order_without_4f_moments": "none"}, "notes_on_the_results": {"notes": ["The remaining notes are on the crystal's structure and ground state.", "Learned potentials relaxed some other structures of this formula and put them higher, and DFT didn't calculate them, so one may still be lower."]}, "run_times": {"this_property": ["Our DFT code, r²SCAN single point with Bader charges (12 atoms, 576 k-points): 18 s on 16 vCPUs (AMD EPYC)."]}}